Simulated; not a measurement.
{"formula": "Ti6MoIr5", "space_group": "Cmmm", "property": "optical response and colour of a metal", "method": {"name": "r²SCAN", "program": "dft", "known_error": "In our tests on 21 metals, its reflectance near 633 nm missed the measured one by 4 percentage points in the median, but by 19 to 28 in copper, TiN and AuAl₂, and in an earlier test by 38 in VN."}, "notes": ["The spectrum is that of independent particles, without local fields or spin–orbit coupling. The free electrons' damping isn't calculated, but taken as 0.1 eV. The transitions between bands are smeared by 0.1 eV, and their lifetimes, which would smooth peaks and dips, are left out.", "A reflectance is a flat surface's at normal incidence, and the colour is that of its mirror reflection in daylight. They and ε are means over polarisations. The film is free-standing and has that mean ε, and the sunlight is AM1.5G. The sphere is far smaller than the wavelength, and a value for a range is a mean over photon energy.", "The lowest plasmon is taken as the first energy at which ε₁ rises through zero with an ε₂ under 2, or under 5 if that zero is sharp. The strongest peak of energy loss can lie far higher. Over 8 eV ε₁ often grazes zero, so the plasmon can be many eV wide, and another zero could have counted. Its energy hasn't been tested against measurement."], "values": {"unscreened_plasma_energy_of_free_electrons_eV": 4.37, "least_unscreened_plasma_energy_over_polarisations_eV": 3.52, "polarisation_of_plasmon_and_onset": "along c", "lowest_plasmon_eV": 11.7, "interband_onset_eV": null, "reflectance_percent": {"450 nm": 57, "550 nm": 60, "633 nm": 57, "650 nm": 56}, "permittivity_at_633_nm": {"ε1": 15, "ε2": 33}, "interband_ε2": {"0.5 eV": 46, "0.75 eV": 32, "1 eV": 26, "1.25 eV": 23, "1.5 eV": 24, "2 eV": 33, "3 eV": 21, "5 eV": 14}, "colour_CIELAB": {"L*": 81, "a*": -3, "b*": 2, "C*": 3}, "sunlight_absorbed_by_an_opaque_piece_percent": 42, "daylight_through_a_10_nm_film_percent": 12, "width_of_hyperbolic_range_eV": 0.0, "absorption_of_a_small_sphere_in_water_um2_per_um3": {"400 to 700 nm": 8.8, "700 to 1350 nm": 4.2}, "mean_interband_ε2_from_800_to_2500_nm": 28}, "structure": {"cell": {"a": 4.296, "b": 12.898, "c": 6.459}, "sites": [["Ti", "4k", 0, 0, 0.244], ["Ti", "8n", 0, 0.3338, 0.2466], ["Mo", "2b", 0.5, 0, 0], ["Ir", "2c", 0.5, 0, 0.5], ["Ir", "4i", 0, 0.1689, 0], ["Ir", "4j", 0, 0.1668, 0.5]], "relaxed_in": "r²SCAN", "starting_structure": "a calculated one from the Alexandria database"}, "ground_state": {"method": "r²SCAN", "program": "dft", "energy_above_hull_meV_per_atom": 23, "magnetic_order": "none"}, "notes_on_the_results": {"notes": ["The free electrons' plasma energy is 4.37 eV (3.7 along a, 3.5 along b and 5.6 along c). The plasmon is given for light polarised along c, where the crystal conducts best. That polarisation's ε₁ first rises through zero at 1.35 eV, but with an ε₂ of 20 that is too damped to count as a plasmon. The lowest zero that is sharp, or has little loss, is the plasmon at 11.70 eV.", "Up to 8 eV, the mean ε₂ of the transitions between bands has a local peak of 35 at 2.2 eV. For light polarised along c, the ε₂ of the transitions between bands is already over 1 at 0.3 eV, the lowest energy that is looked at, so no onset is given. A clear window, in which it stays under 1 just above the plasmon, is looked for only where the plasmon lies under 5 eV.", "At 633 nm, by axis, ε is 14 + 37i along a, 14 + 41i along b and 16 + 21i along c. Depending on the polarisation, it reflects 59% along a, 61% along b and 50% along c, a contrast of 11 points.", "The absorption of a small sphere of it in water has no strong, clear peak between 0.5 and 5 eV, but rises to 34 μm² per μm³ by 5 eV. The sphere's plasmon needs ε₁ near −3.5 and a small ε₂.", "From 2.34 eV to 3.06 eV, ε₁ is negative for one polarisation and positive for another, and that is the widest of several such stretches. But to count as hyperbolic it has to be larger in size than ε₂ in both, and no such range is 0.05 eV wide. Within that stretch it comes nearest at 2.58 eV, where ε is −3.1 + 28i along a, −1.0 + 29i along b and 3.2 + 28i along c."]}, "run_times": {"this_property": ["r²SCAN single point with independent-particle optics (12 atoms, 320 k-points, 80-point k-mesh for the optics, 203 bands, k·p interpolation between the k-points): 2.4 min on 4 vCPUs (AMD EPYC)."]}}